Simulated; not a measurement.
{"formula": "Rb3Nd2BiSe6", "space_group": "C2/m", "property": "effective masses", "method": {"name": "r²SCAN+rVV10 without spin–orbit coupling or phonons, as the bare bands' conductivity masses, averaged over each edge's carriers at 300 K", "program": "Our DFT code and BoltzTraP2 26.3.1", "known_error": "Without spin–orbit coupling, masses in compounds of Tl, Pb, Bi, Po or At can be far off, and in our tests on two lead chalcogenides were about four times the measured ones or more."}, "notes": ["A carrier's mass is the harmonic mean over directions.", "The distance to the next band is the least at one k-point, among the states within 0.1 eV of the edge.", "Spin–orbit coupling on its heavy atoms can change the masses markedly.", "Real 4f levels, which are left out, can lie within the gap, and then take the place of a band edge.", "Coordinates of k are in the reciprocal axes of the conventional cell.", "The remaining notes are on the crystal's structure and ground state.", "Nd is calculated as trivalent, with its 4f electrons held in the core, so their moment and levels are left out. Its PAW file is pslibrary's, regenerated with an added f projector that was set by agreement with VASP.", "Without spin–orbit coupling, the gap in r²SCAN+rVV10 of a compound of Pb, Bi or Po can be far wider than the real one, as it is in PbTe and Bi₂Te₃."], "values": {"electron_mass_mₑ": 0.79, "electron_masses_by_direction_mₑ": {"at 4° from the normal to the ab plane": 0.66, "along b": 0.87, "at 4° from a": 0.9}, "electron_density_of_states_mass_mₑ": 1.6, "effective_density_of_conduction_states_at_300_K_per_cm3": 5e+19, "conduction_bottom_at": "zone-boundary point k = (0, 1, 0)", "distance_to_the_next_conduction_band_eV": 0.21, "hole_mass_mₑ": 1.7, "hole_masses_by_direction_mₑ": {"along b": 1.2, "at 4° from a": 1.3, "at 4° from the normal to the ab plane": 10}, "hole_density_of_states_mass_mₑ": 5.8, "effective_density_of_valence_states_at_300_K_per_cm3": 3.5e+20, "valence_top_at": "near k = (0.13, 0.29, −0.15)", "distance_to_the_next_valence_band_eV": 0.03}, "structure": {"cell": {"a": 7.49, "b": 12.973, "c": 8.293, "beta": 107.52}, "sites": [["Rb", "2a", 0, 0, 0], ["Rb", "4g", 0, 0.3339, 0], ["Nd", "4h", 0, 0.1667, 0.5], ["Bi", "2d", 0, 0.5, 0.5], ["Se", "4i", 0.2352, 0, 0.7039], ["Se", "8j", 0.2344, 0.3336, 0.7041]], "relaxed_in": "r²SCAN+rVV10", "starting_structure": "a calculated one from the Alexandria database"}, "ground_state": {"method": "r²SCAN+rVV10", "program": "our DFT code", "energy_above_hull_meV_per_atom": 0, "magnetic_order_without_4f_moments": "none"}, "run_times": {"this_property": ["Our DFT code, r²SCAN+rVV10 single point with band energies, 6 runs (12 atoms, 3×3×3 k-mesh): from 10 s (bands at 30 k-points) to 29 s (bands at 320 k-points) on 16 vCPUs (Intel Xeon), summing to 2.4 min.", "Our DFT code, r²SCAN+rVV10 single point with band energies (12 atoms, 3×3×3 k-mesh, bands at 1 k-point): 7 s on 4 vCPUs (Intel Xeon).", "BoltzTraP2, band interpolation and Boltzmann transport (12 atoms, 7 bands, 603 irreducible k-points): 28 s on 4 vCPUs (Intel Xeon).", "Together these used 40 vCPU-minutes."]}}